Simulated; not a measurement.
{"formula": "Ce2(CN2)N2", "space_group": "P-3m1", "property": "electric field gradients and quadrupole couplings", "method": {"name": "r²SCAN", "program": "dft", "known_error": "In our tests on 74 crystals, 83 quadrupole couplings of various elements lay typically 10% from the measured ones, and within 25% four times in five, though small ones can be far off."}, "notes": ["The gradients are for atoms at rest. Vzz is the tensor's principal value of largest size. A coupling is the size of eQVzz/h, for the isotope's tabulated quadrupole moment Q (Stone, IAEA, INDC(NDS)-0833, 2021). A site's number counts its element's sites in the structure's order.", "Spin–orbit coupling is left out, which can move the gradients at and beside Ce. In our tests it moved some heavy elements' by next to nothing, and Bi's in Bi₂Se₃ by over half.", "The remaining notes are on the crystal's structure and ground state.", "The gap in r²SCAN is typically 20 to 30% too narrow, by our tests."], "structure": {"cell": {"a": 3.84, "c": 8.283}, "sites": [["Ce", "2d", "1/3", "2/3", 0.3258], ["C", "1a", 0, 0, 0], ["N", "2c", 0, 0, 0.1482], ["N", "2d", "1/3", "2/3", 0.6024]], "relaxed_in": "r²SCAN", "starting_structure": "a calculated one, made by putting other elements into a structure from the Materials Project or the Crystallography Open Database and relaxing it with the learned potential PET-OMat"}, "values": {"sites": {"Ce": {"Vzz_1e21_V_per_m2": 8.64, "asymmetry": 0.0}, "C": {"Vzz_1e21_V_per_m2": -3.93, "asymmetry": 0.0}, "N1": {"Vzz_1e21_V_per_m2": 1.0, "asymmetry": 0.0, "Vzz_axis": "along c (towards a neighbouring C)", "isotope": "14N", "quadrupole_coupling_size_MHz": 0.493, "highest_NQR_line_MHz": 0.369}, "N2": {"Vzz_1e21_V_per_m2": -0.2, "asymmetry": 0.0, "Vzz_axis": "along c (towards a neighbouring Ce)", "isotope": "14N", "quadrupole_coupling_size_MHz": 0.1, "highest_NQR_line_MHz": 0.075}}}, "ground_state": {"method": "r²SCAN", "program": "dft", "energy_above_hull_meV_per_atom": 0, "magnetic_order": "none"}, "notes_on_the_results": {"notes": ["By Löwdin's projections, N1's p orbital along the axis of Vzz holds 1.32 electrons, and the two across it 1.38 each on average; N2's p orbital along the axis of Vzz holds 1.32 electrons, and the two across it 1.31 each on average. These counts move charge from anions to cations, so they compare only between sites with like neighbours, and to about 0.03 electron. In our tests an imbalance of under 0.2 electron followed the gradient poorly."]}, "run_times": {"this_property": ["r²SCAN single point with electric field gradients (7 atoms, 450 k-points): 23 s on 4 vCPUs (Intel Xeon).", "r²SCAN single point (7 atoms, 450 k-points): 12 s on 4 vCPUs (AMD EPYC).", "Together these used 2.3 vCPU-minutes."]}}